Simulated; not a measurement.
{"material": "amorphous Si₅₂La₂₅Zr₂₃ oxynitride with 12% N", "nominal_atomic_percent": {"La": 9.03, "N": 7.67, "O": 56.22, "Si": 18.78, "Zr": 8.31}, "how_its_cells_were_made": "The learned potential PET-MAD-S 1.6 cooled 6 melts of about 98 atoms (starting temperature 3900 to 4400 K) at 86 to 98 K/ps, with its pressure corrected to DFT's, to 45% of their starting temperature, and then to 300 K in a few ps. VASP, in r²SCAN+rVV10 without spin, then relaxed each glass's atoms and volume at 0 K. Springs kept the hot anions from pairing. So fast a quench leaves more disorder than a real glass has, and the composition may really crystallise or unmix.", "cell": "Number 5 of 6. One cell's values scatter about the glass's.", "atoms_in_the_cell": {"La": 8, "N": 8, "O": 56, "Si": 19, "Zr": 9}, "structure": {"method": "A learned potential's quench, last relaxed in r²SCAN+rVV10 by our DFT code.", "cubic_cell_side_angstrom": 11.017, "positions_angstrom": {"La": [[3.5, 6.04, 7.37], [5.55, 8.21, 4.17], [10.11, 1.5, 9.61], [6.43, 6.84, 10.1], [10.88, 6.15, 0.96], [10.77, 9.1, 4.1], [4.07, 9.83, 8.1], [6.37, 2.88, 10.26]], "N": [[2.16, 5.17, 2.7], [1.97, 5.3, 10.63], [6.58, 3.83, 6.27], [3.36, 7.07, 1.27], [10.61, 4.41, 9.39], [7.77, 4.31, 8.89], [10.31, 6.78, 7.63], [8.72, 3.32, 0.19]], "O": [[1.71, 10.72, 7.92], [10.78, 0.36, 3.34], [5.01, 10.59, 0.5], [3.12, 7.44, 3.98], [0.01, 10.34, 6.18], [2.55, 0.51, 1.13], [3.69, 0.89, 9.69], [5.55, 5.05, 0.24], [1.45, 5.07, 7.5], [0.54, 8.27, 10.99], [4.99, 6.35, 5.46], [1.83, 2.83, 9.07], [4.26, 3.07, 8.28], [2.41, 1.92, 3.19], [7.21, 10.2, 2.03], [5.24, 1.93, 4.34], [5.87, 1.56, 1.77], [6.98, 6.29, 3.85], [10.89, 0.0, 0.43], [3.8, 3.1, 10.89], [9.54, 2.15, 5.1], [6.74, 7.83, 1.17], [8.89, 6.06, 10.7], [6.12, 1.31, 8.13], [2.27, 9.84, 4.27], [2.94, 9.61, 10.33], [8.67, 8.09, 2.91], [1.14, 7.98, 5.73], [3.75, 8.57, 6.14], [5.62, 5.53, 8.19], [9.21, 5.44, 2.6], [6.95, 3.62, 3.15], [9.15, 9.04, 0.56], [9.42, 6.68, 4.91], [0.01, 1.79, 7.19], [10.32, 9.79, 9.23], [0.69, 2.75, 0.18], [4.5, 3.81, 2.78], [3.86, 3.88, 5.52], [4.25, 7.46, 9.31], [0.87, 7.57, 2.66], [8.2, 10.96, 7.32], [7.93, 0.81, 9.81], [7.69, 6.29, 6.89], [1.93, 1.18, 5.62], [6.35, 9.75, 8.85], [10.77, 2.99, 2.53], [0.74, 3.58, 5.15], [1.88, 7.91, 8.39], [6.67, 9.37, 5.71], [8.75, 10.64, 4.73], [9.96, 4.19, 6.85], [4.34, 0.45, 6.2], [4.85, 10.46, 3.16], [8.46, 1.47, 2.82], [9.09, 8.65, 6.42]], "Si": [[3.34, 2.48, 9.48], [5.66, 2.65, 2.96], [8.1, 9.94, 6.07], [10.91, 5.19, 7.81], [2.36, 6.85, 2.63], [6.97, 4.92, 7.53], [9.09, 6.98, 6.51], [9.39, 0.96, 4.0], [8.53, 6.54, 3.55], [7.91, 8.8, 1.57], [10.6, 2.94, 6.04], [1.11, 3.93, 10.1], [7.14, 0.1, 8.58], [10.53, 9.53, 10.83], [5.75, 10.92, 1.9], [1.0, 0.5, 6.72], [8.97, 4.57, 10.03], [2.54, 8.47, 5.11], [3.48, 10.93, 0.02]], "Zr": [[0.3, 8.75, 7.68], [2.36, 3.72, 4.1], [8.87, 3.36, 2.21], [2.59, 7.59, 10.42], [3.43, 0.52, 4.41], [0.84, 1.44, 1.81], [5.14, 2.31, 6.62], [3.66, 4.91, 1.0], [5.71, 4.76, 4.69]]}}, "density": {"method": "The volume that VASP's r²SCAN+rVV10 gave after the learned potential's quench.", "known_error": "It was 4% from the measured density (root mean square) in 45 oxide glasses and dense films.", "g_per_cm3": 4.31}, "thermal_conductivity": {"method": "Calculated by the harmonic theory of Allen and Feldman, in r²SCAN+rVV10 without spin, by our plane-wave PAW DFT code. That relaxed the cell's atoms again at its volume, to 0.003 eV/Å, and found its force constants by perturbation theory, at 500 eV and Γ. They were interpolated to 4×4×4 wavevectors, with the long-ranged forces of the Born charges. A mode's diffusivity sums its couplings to the others by the heat flux, and we gave that sum's delta function a Gaussian's standard deviation of 1.3 meV, which is four spacings of the lower half of the modes. The modes have Bose–Einstein statistics, and the structure is frozen at every temperature. Anharmonicity, the long free paths of sound waves, any electrons' heat and a film's interfaces are left out.", "known_error": "It usually reads low, and it failed its check on films. For about 55 bulk oxide glasses at room temperature, it gave a median 0.8 of the measured value, and 0.65 to 1.1 for eight in ten. About a quarter of those were measured as diffusivities, which we multiplied by our own heat capacities. For 19 oxide and nitride films the median was 0.8 too, but that range was 0.5 to 1.6, and it predicted the changes between one laboratory's films no better than assuming none. In–Zn and In–Ga–Zn oxides read 0.45 to 0.75, and no oxide of Hf or Zr could be checked. Other temperatures are nearly unchecked, and the cold values can be much lower still, as Si₃N₄'s was at 100 K.", "at_300_k_w_per_m_k": 0.749, "along_x_y_and_z_at_300_k_w_per_m_k": [0.697, 0.799, 0.749], "by_temperature_w_per_m_k": {"100 K": 0.383, "150 K": 0.526, "200 K": 0.626, "250 K": 0.697, "300 K": 0.749, "400 K": 0.818, "500 K": 0.859, "600 K": 0.886}}, "dielectric_response": {"method": "Perturbation theory in r²SCAN+rVV10 by our DFT code, on a shifted 2×2×2 mesh, with the ions' part from the harmonic modes at Γ. One soft mode can dominate that part in a cell.", "known_error": "These weren't themselves checked against measurements. In 356 oxide cells both constants were a median 2% above those of a method in VASP, whose static constant erred by about 25% against measured oxides. That one was 1.6 to 1.8 times too high for five of nine films with much La or Zr, and only 0.4 to 0.6 of the four highest measured constants, those of Nb₂O₅, SrTa₂O₆, LaLuO₃ and a bismuth borate.", "electronic_dielectric_constant": 3.6, "static_dielectric_constant": 13.6, "mean_born_charges_e": {"La": 4.11, "N": -2.58, "O": -2.13, "Si": 3.42, "Zr": 4.66}}, "run_times": ["r²SCAN+rVV10 relaxation, perturbation theory with a field and Allen–Feldman sums in our DFT code (100 atoms): 347 s on 16 vCPUs (AMD EPYC)."]}